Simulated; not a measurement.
{"formula": "Li4Ni5O10", "space_group": "P-1", "property": "effective masses", "method": {"name": "r²SCAN+U without spin–orbit coupling or phonons, as the bare bands' conductivity masses, averaged over each edge's carriers at 300 K", "program": "The DFT code and BoltzTraP2 26.3.1"}, "notes": ["A carrier's mass is the harmonic mean over directions.", "The distance to the next band is the least at one k-point, among the states within 0.1 eV of the edge.", "The moments are held in their order, which a real crystal may have lost at 300 K. Another order, even of nearly the same energy, can halve or double a heavy mass.", "These masses can depend strongly on the U, and with the same U two codes differed by a quarter in one of our tests. Real carriers in such a crystal may hop as small polarons, which are left out.", "The remaining notes are on the crystal's structure and ground state.", "In our tests on oxides of divalent Mn or Ni, the gap in r²SCAN with a U was mostly too narrow, by up to 1.8 eV.", "r²SCAN+U can choose the wrong magnetic order, or give one to a crystal that really has none."], "caution": "Some of these results are doubtful; see the notes after them.", "values": {"electron_mass_mₑ": 3.2, "electron_masses_by_direction_mₑ": {"at 19° from [111]": 2.1, "at 9° from [01−1]": 2.8, "at 3° from a": 11}, "electron_density_of_states_mass_mₑ": 4.9, "effective_density_of_conduction_states_at_300_K_per_cm3": 2.7e+20, "distance_to_the_next_conduction_band_of_its_spin_eV": 0.06, "hole_mass_mₑ": 7.8, "hole_masses_by_direction_mₑ": {"at 16° from c": 4.6, "at 8° from the normal to the bc plane": 9.2, "at 2° from b": 18}, "hole_density_of_states_mass_mₑ": 6.8, "effective_density_of_valence_states_at_300_K_per_cm3": 4.5e+20, "distance_to_the_next_valence_band_of_its_spin_eV": 0.03}, "structure": {"cell": {"a": 5.032, "b": 5.768, "c": 6.354, "alpha": 104.72, "beta": 96.67, "gamma": 107.58}, "sites": [["Li", "2i", 0.1966, 0.8853, 0.3903], ["Li", "2i", 0.3996, 0.307, 0.8117], ["Ni", "1a", 0, 0, 0], ["Ni", "2i", 0.2031, 0.4029, 0.3997], ["Ni", "2i", 0.3952, 0.7973, 0.7978], ["O", "2i", 0.1041, 0.9185, 0.7007], ["O", "2i", 0.1241, 0.4662, 0.6839], ["O", "2i", 0.3266, 0.337, 0.1267], ["O", "2i", 0.3327, 0.8745, 0.0913], ["O", "2i", 0.4793, 0.7381, 0.514]], "relaxed_in": "r²SCAN+U (U = 2.4 eV on Ni)", "starting_structure": "a calculated one from the Materials Project"}, "ground_state": {"method": "r²SCAN+U", "program": "dft", "energy_above_hull_meV_per_atom": 17, "magnetic_order": "antiferromagnetic"}, "notes_on_the_results": {"notes": ["The gap of these bands, 0.77 eV, is well under HSE06's, 2.06, but HSE06 can overstate the gaps of such compounds, so either may be the nearer.", "The magnetic cell is twice as large as the crystal's primitive cell. That folds the bands, so the next band can be the same one, brought from another wavevector."], "on_the_method": {"known_error": "We have no test on magnets or on bands as narrow as its electrons' and holes', whose masses depend strongly on the functional and the U, and whose real carriers often hop as small polarons."}}, "run_times": {"this_property": ["r²SCAN+U single point with band energies, 5 runs (38 atoms, 126 k-points, spin-polarised): from 25 s (bands at 1 k-point) to 4.3 min (bands at 320 k-points) on 16 vCPUs, summing to 12 min.", "BoltzTraP2, band interpolation and Boltzmann transport (38 atoms, 16 bands, 359 irreducible k-points): 7 s on 4 vCPUs (Intel Xeon).", "Together these used 3.1 vCPU-hours."]}}